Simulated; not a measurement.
{"formula": "Si", "crystal": "Si", "space_group": "Fd-3m", "property": "how much a point defect lowers the lattice thermal conductivity", "of": {"defect": "N between the atoms", "charge": 0, "unpaired_electrons": 1, "masses_amu": {"N": 14.0}, "1e20_per_cm3_as_percent_of_the_atoms": 0.2}, "series": ["Defects between the atoms in Si, at a charge of 0, as scatterers of heat", "N between the atoms in Si, at each charge, as a scatterer of heat", "N between the atoms in different crystals, at a charge of 0, as a scatterer of heat"], "method": {"programs": "VASP 6.6.1 for the forces, phono3py 4.13 for three-phonon scattering and the Boltzmann equation, FourPhonon 1.3 for four-phonon scattering, and our own scripts for the sum over the three lowest branches, isotope scattering (by Tamura's formula), relaxations, force constants and T-matrix", "steps": ["The defect's spin and starting structure were taken from a separate search of ours in VASP, among several structures. By that search's energies in r²SCAN, set against HSE06's band edges, this is its stable charge for Fermi levels from 0.5 to 0.89 eV above the valence-band top, in a gap of 1.14 eV.", "It was relaxed in r²SCAN in supercells of 64 and 216 sites, and from r²SCAN's structure in HSE06 and in PBEsol in 64, each at that method's own lattice constants, with its spin held. Since one k-point can distort a defect in the small supercell, r²SCAN relaxed it there with 4 symmetric ones, and the force that one alone then leaves was taken out of the other two methods' relaxations. Its distances and stretching constants are given for the large supercell in r²SCAN, and for the small one in the other two. ", "In each of those, force constants were calculated for the guest and its first neighbours, and for any far-moved or spin-bearing atoms and their neighbours, by moves of ±0.02 Å, with symmetry used for equivalent atoms. In r²SCAN's small supercell that was done for the nearest 16 atoms, out to about the second neighbours, and every method takes the outer ones' part from there. HSE06 and PBEsol take the change from the small supercell to the large one from r²SCAN. Further out, to about 11 Å, the change in the force constants comes from the defect's strain and the pure crystal's third-order constants.", "Each phonon's rate of scattering is the T-matrix's, which holds to all orders for one defect in an endless crystal (after Mingo and others, 2010). It's averaged over the defect's orientations, multiplied by the concentration, and added to the phonon's other rates. A rate that is given for a frequency is a weighted mean over the phonons within about 12% of it, each scaled to it as the fourth power (or within about 20% and as the square, for the pure crystal's). So near a sharp resonance it can be far from the rate at that very frequency. Mass and bonds interfere, so their separate parts don't add up to the whole. A resonance here is a frequency at which one scattering channel's phase shift rises through an odd multiple of π/2, where that channel scatters as strongly as it can. It may be sharp or very broad, and is counted only if the shift goes on by at least 0.1π before it falls back. The shifts are found with the crystal's spectrum smoothed over about 0.2% of its highest frequency, so a resonance that needs a sharper feature of that spectrum, such as a flat band's edge, isn't counted. In 200 tests on coarser grids of frequencies and wavevectors, 96% gave the same result within 3%. In the others the lowest resonance moved by up to 60%, or was found on only one grid.", "The pure crystal was relaxed in each method, at 0 K and with no thermal expansion. HSE06's was relaxed in r²SCAN with the hybrid's change in the forces and stress added, as found in a supercell of 64 atoms.", "Its harmonic force constants come from moving each atom by ±0.02 Å, in r²SCAN in a supercell of 216 atoms. HSE06's and PBEsol's are those, plus the method's own difference from r²SCAN in 64 atoms. Each supercell has one k-point, away from Γ, and a cutoff of 420 eV.", "Its third- and fourth-order constants were fitted to the forces in small, randomly shaken supercells, in r²SCAN and in PBEsol. HSE06 has no fit of its own. It takes r²SCAN's, with the third order multiplied by 1.02, the ratio of the two methods' cubic forces in one shaken supercell.", "The conductivity is the lattice's alone, with three-phonon, four-phonon and natural isotope scattering, and is a mean over directions unless one is named. Relaxation times were summed over a mesh of 29,791 wavevectors, except in the three lowest branches, which our own script summed over 6,000 distinct ones that crowd towards Γ. There the three- and four-phonon rates are interpolated, with the three-phonon ones near Γ calculated on meshes two and four times as fine. For longer waves than were calculated, both are taken to fall as the square of the frequency. What the full solution of the Boltzmann equation adds to the relaxation times' result was taken from a mesh of 9,261 wavevectors, and the tunnelling between branches was added."], "known_error": "This method missed our pass mark against measurements at 300 K. For 11 impurities that give few free carriers, r²SCAN's added thermal resistivity is typically off by a factor of 1.6, either way, where the mark was 1.5. The worst three are off by 2.5 to 3, and the conductivity itself typically by 22%. Of 21 pairs of their samples that differ clearly, 15 are in the right order. A twelfth impurity gave no result. No interstitial is in that check. The change in the force constants is cut off beyond the nearest atoms, in every method alike. Against r²SCAN's own forces for a frozen sound wave, on ten dopants, that put the bonds' part of the scattering off by about 10% in the middle of the acoustic band, and by a typical factor of 1.5 (2.7 at worst) at the lowest frequencies tested, either way. Against published calculations of 12 defects, r²SCAN's added resistivity is within 40% for nine. For three shallow dopants it's about two to four times smaller than theirs, which we haven't explained."}, "results": {"r²SCAN": {"mean_conductivity_at_300_K_W_per_m_K": {"pure": 159, "1e17 per cm³": 159, "1e18 per cm³": 157, "1e19 per cm³": 143, "1e20 per cm³": 94.6, "1e21 per cm³": 43.2}, "defects_per_cm3_that_lower_it_by": {"a tenth": 9.9e+18, "half": 1.8e+20}, "with_1e20_defects_per_cm3": {"fall_at_300_K_percent": 40, "added_thermal_resistivity_at_300_K_m_K_per_kW": 4.3, "conductivity_at_300_K_with_part_of_the_scattering_W_per_m_K": {"the change of the bonds alone, as if the guest had no mass": 98.5}, "other_conductivities_W_per_m_K": {"at 200 K": {"pure": 285, "with_defects": 149}, "at 400 K": {"pure": 110, "with_defects": 71.6}, "at 600 K": {"pure": 67.1, "with_defects": 48.6}, "with boundaries that limit free paths to 20 nm, at 300 K": {"pure": 17.9, "with_defects": 13.5}, "with boundaries that limit free paths to 100 nm, at 300 K": {"pure": 46.2, "with_defects": 26.7}, "with boundaries that limit free paths to 1000 nm, at 300 K": {"pure": 95.0, "with_defects": 47.4}}, "below_which_half_of_the_heat_is_carried_by_relaxation_times_at_300_K": {"frequency_THz": {"pure": 3.1}, "free_path_nm": {"pure": 370}}, "mean_scattering_rates_of_phonons_at_300_K_per_ns": {"1 THz": {"by_the_defects": 0.054, "by_their_bonds_alone": 0.045, "in_the_pure_crystal": 0.95}, "1.5 THz": {"by_the_defects": 0.31, "by_their_bonds_alone": 0.26, "in_the_pure_crystal": 2.5}, "2 THz": {"by_the_defects": 1.3, "by_their_bonds_alone": 1.0, "in_the_pure_crystal": 5.5}, "3 THz": {"by_the_defects": 30, "by_their_bonds_alone": 24, "in_the_pure_crystal": 14}, "4 THz": {"by_the_defects": 110, "by_their_bonds_alone": 98, "in_the_pure_crystal": 41}, "6 THz": {"by_the_defects": 92, "by_their_bonds_alone": 92, "in_the_pure_crystal": 53}}}, "lowest_resonance": {"frequency_THz": 3.4}, "the_guest's_neighbours": [{"to": "1 Si", "distance_Å": 1.72, "stretching_constant_eV_per_Å2": 20.0}, {"to": "2 Si", "distance_Å": 1.77, "stretching_constant_eV_per_Å2": 13.7}], "principal_stiffnesses_against_moving_that_atom_alone_eV_per_Å2": {"N": [3.7, 24.4, 31.6]}}, "HSE06": {"mean_conductivity_at_300_K_W_per_m_K": {"pure": 167, "1e17 per cm³": 167, "1e18 per cm³": 165, "1e19 per cm³": 150, "1e20 per cm³": 99.0, "1e21 per cm³": 44.7}, "defects_per_cm3_that_lower_it_by": {"a tenth": 9.3e+18, "half": 1.8e+20}, "with_1e20_defects_per_cm3": {"fall_at_300_K_percent": 41, "added_thermal_resistivity_at_300_K_m_K_per_kW": 4.1, "conductivity_at_300_K_with_part_of_the_scattering_W_per_m_K": {"the change of the bonds alone, as if the guest had no mass": 103}, "other_conductivities_W_per_m_K": {"at 200 K": {"pure": 302, "with_defects": 157}, "at 400 K": {"pure": 116, "with_defects": 74.9}, "at 600 K": {"pure": 70.9, "with_defects": 51.0}, "with boundaries that limit free paths to 20 nm, at 300 K": {"pure": 18.1, "with_defects": 13.5}, "with boundaries that limit free paths to 100 nm, at 300 K": {"pure": 46.6, "with_defects": 26.6}, "with boundaries that limit free paths to 1000 nm, at 300 K": {"pure": 97.0, "with_defects": 47.6}}, "below_which_half_of_the_heat_is_carried_by_relaxation_times_at_300_K": {"frequency_THz": {"pure": 3.0}, "free_path_nm": {"pure": 440}}, "mean_scattering_rates_of_phonons_at_300_K_per_ns": {"1 THz": {"by_the_defects": 0.056, "by_their_bonds_alone": 0.047, "in_the_pure_crystal": 0.88}, "1.5 THz": {"by_the_defects": 0.32, "by_their_bonds_alone": 0.26, "in_the_pure_crystal": 2.3}, "2 THz": {"by_the_defects": 1.3, "by_their_bonds_alone": 1.0, "in_the_pure_crystal": 5.0}, "3 THz": {"by_the_defects": 40, "by_their_bonds_alone": 35, "in_the_pure_crystal": 13}, "4 THz": {"by_the_defects": 110, "by_their_bonds_alone": 95, "in_the_pure_crystal": 39}, "6 THz": {"by_the_defects": 95, "by_their_bonds_alone": 96, "in_the_pure_crystal": 56}}}, "lowest_resonance": {"frequency_THz": 3.3}, "the_guest's_neighbours": [{"to": "1 Si", "distance_Å": 1.72, "stretching_constant_eV_per_Å2": 20.8}, {"to": "1 Si", "distance_Å": 1.76, "stretching_constant_eV_per_Å2": 14.5}, {"to": "1 Si", "distance_Å": 1.77, "stretching_constant_eV_per_Å2": 14.1}], "principal_stiffnesses_against_moving_that_atom_alone_eV_per_Å2": {"N": [3.9, 25.6, 32.6]}}, "PBEsol": {"mean_conductivity_at_300_K_W_per_m_K": {"pure": 127, "1e17 per cm³": 127, "1e18 per cm³": 125, "1e19 per cm³": 111, "1e20 per cm³": 71.0, "1e21 per cm³": 30.7}, "defects_per_cm3_that_lower_it_by": {"a tenth": 7.3e+18, "half": 1.4e+20}, "with_1e20_defects_per_cm3": {"fall_at_300_K_percent": 44, "added_thermal_resistivity_at_300_K_m_K_per_kW": 6.2, "conductivity_at_300_K_with_part_of_the_scattering_W_per_m_K": {"the change of the bonds alone, as if the guest had no mass": 73.2}, "other_conductivities_W_per_m_K": {"at 200 K": {"pure": 231, "with_defects": 109}, "at 400 K": {"pure": 87.3, "with_defects": 54.0}, "at 600 K": {"pure": 52.9, "with_defects": 37.1}, "with boundaries that limit free paths to 20 nm, at 300 K": {"pure": 15.3, "with_defects": 11.5}, "with boundaries that limit free paths to 100 nm, at 300 K": {"pure": 36.2, "with_defects": 21.1}, "with boundaries that limit free paths to 1000 nm, at 300 K": {"pure": 73.1, "with_defects": 34.9}}, "below_which_half_of_the_heat_is_carried_by_relaxation_times_at_300_K": {"frequency_THz": {"pure": 2.6}, "free_path_nm": {"pure": 540}}, "mean_scattering_rates_of_phonons_at_300_K_per_ns": {"1 THz": {"by_the_defects": 0.11, "by_their_bonds_alone": 0.097, "in_the_pure_crystal": 1.1}, "1.5 THz": {"by_the_defects": 0.76, "by_their_bonds_alone": 0.68, "in_the_pure_crystal": 2.8}, "2 THz": {"by_the_defects": 7.2, "by_their_bonds_alone": 6.7, "in_the_pure_crystal": 6.3}, "3 THz": {"by_the_defects": 87, "by_their_bonds_alone": 69, "in_the_pure_crystal": 21}, "4 THz": {"by_the_defects": 100, "by_their_bonds_alone": 95, "in_the_pure_crystal": 66}, "6 THz": {"by_the_defects": 100, "by_their_bonds_alone": 100, "in_the_pure_crystal": 84}}}, "lowest_resonance": {"frequency_THz": 2.4}, "the_guest's_neighbours": [{"to": "1 Si", "distance_Å": 1.74, "stretching_constant_eV_per_Å2": 18.5}, {"to": "2 Si", "distance_Å": 1.77, "stretching_constant_eV_per_Å2": 13.9}], "principal_stiffnesses_against_moving_that_atom_alone_eV_per_Å2": {"N": [3.0, 23.2, 31.0]}}}, "agreement": "At 300 K, 1e20 of these defects per cm³ lower the mean conductivity by 40% in r²SCAN, 41% in HSE06 and 44% in PBEsol. So the methods roughly agree on the added resistivity, whose largest value is 1.51 times the smallest. The lowest resonance is at 3.4 THz in r²SCAN, 3.3 THz in HSE06 and 2.4 THz in PBEsol.", "structure": {"host": {"cell_in_Å": {"r²SCAN": {"a": 5.44}, "HSE06": {"a": 5.432}, "PBEsol": {"a": 5.436}}, "sites_in_r²SCAN": [["Si", "8a", 0.125, 0.125, 0.125]], "origin_choice": 2, "starting_structure": "a measured one from the Crystallography Open Database"}, "the_guest's_place_in_r²SCAN_as_fractions_of_the_cell": [0.625, 0.125, 0.818], "nearby_atoms_in_r²SCAN_in_Å_from_the_guest_with_x_along_a_and_y_in_the_plane_of_a_and_b": [["N", 0.0, 0.0, 0.0], ["Si", 0.22, -0.22, -1.7], ["Si", 1.19, -1.19, 0.57], ["Si", -1.19, 1.19, 0.53], ["Si", 0.03, 2.75, 1.75], ["Si", -2.75, -0.03, 1.75], ["Si", 2.76, 0.04, 1.77], ["Si", -0.04, -2.76, 1.77], ["Si", 1.46, 1.46, -2.62], ["Si", -1.46, -1.46, -2.62], ["Si", 1.39, 1.39, 3.11], ["Si", -1.39, -1.39, 3.11], ["Si", 2.52, -2.52, -1.01], ["Si", -2.54, 2.54, -1.02], ["Si", 2.71, 2.71, -1.06], ["Si", -2.71, -2.71, -1.06]]}, "notes": {"on all the methods": ["These values are for this defect alone, spread at random, with no clusters or precipitates. The higher concentrations may be far more than the crystal can dissolve.", "Scattering by the defect's spin, or by its hopping between equivalent distortions, is left out.", "Spin–orbit coupling is left out.", "In r²SCAN, the added resistivity at 1e20 per cm³ changes by 2% without the finest mesh of wavevectors, by relaxation times, and by 1.5% if the second neighbours' own force constants come from the strain alone.", "In the small supercell, one k-point leaves a force of up to 0.30 eV/Å in r²SCAN on the structure that was relaxed with several. So the defect feels its periodic images strongly there, and the other methods' differences from r²SCAN are less sure.", "The pure crystal's own force constants and scattering rates were calculated once beforehand, in 83 core-hours, which the runs below leave out."]}, "run_times": ["r²SCAN relaxation in VASP, 3 runs (65 to 217 atoms): 715 to 2,424 s each on 32 vCPUs (AMD EPYC, Intel Xeon).", "r²SCAN relaxation in VASP (65 atoms): 82 s on 16 vCPUs (AMD EPYC).", "r²SCAN force constants in VASP, 2 runs (65 atoms): 1,061 to 1,995 s each on 16 vCPUs (AMD EPYC).", "the change in the force constants, and the supercell's stability, 4 runs: 2 s each on 4 vCPUs (AMD EPYC).", "r²SCAN force constants in VASP, 7 runs (217 atoms): 2,402 to 4,159 s each on 32 vCPUs (AMD EPYC, Intel Xeon).", "the T-matrix, and the Boltzmann equation in phono3py, 3 runs: 275 to 299 s each on 16 vCPUs (AMD EPYC, Intel Xeon).", "the scattering's phase shifts, for any resonances, 3 runs: 49 to 72 s each on 16 vCPUs (AMD EPYC, Intel Xeon).", "HSE06 relaxation in VASP (65 atoms): 772 s on 16 vCPUs (AMD EPYC).", "HSE06 single point, with the orbitals' phases, in VASP (65 atoms): 266 s on 16 vCPUs (Intel Xeon).", "HSE06 force constants in VASP, 7 runs (65 atoms): 979 to 1,306 s each on 16 vCPUs (AMD EPYC, Intel Xeon).", "PBEsol relaxation in VASP (65 atoms): 164 s on 16 vCPUs (AMD EPYC).", "PBEsol force constants in VASP (65 atoms): 845 s on 16 vCPUs (AMD EPYC)."]}